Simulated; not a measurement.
{"material": "InP/CdS on InP(110)", "family": "junctions between semiconductors of different families", "design": {"substrate": "InP", "face": "110", "first": "InP", "second": "CdS"}, "junction": "InP/CdS on InP(110)", "substrate": "InP", "face": "110", "method": "VASP. Each layer is strained to the substrate's lattice and relaxed in r²SCAN+rVV10. Its band edges are HSE06's, plus the shift that spin–orbit coupling gives the valence edge in r²SCAN. A superlattice of the two, relaxed in r²SCAN, lines them up. An alloy's conduction edge is the centre of its lowest unfolded valley.", "check_against_measurements": {"summary": "Against 14 measured junctions between families, the barrier for holes missed by 0.38 eV on average and by up to 0.75. Ten have germanium or its tin alloy as one side, six of them from one laboratory, and all ten steps came out too large in size. Only two join a III–V to a II–VI, and both came out about 0.2 eV too small. The other two, with silicon and copper chloride, came out 0.6 eV too small, and silicon-rich layers were left out of these rules after that was seen. Ten were measured on (001), where the offset depends on the interface's make-up, and all were calculated on (110). Barriers for electrons missed by 0.34 on average, their changes were no better than predicting none, and the gaps weren't scored.", "properties": {"barrier for holes": {"bar": "missed, with values 0.38 eV off on average against a bar of 0.34, though its error in a change is 0.17 where predicting no change has 0.49", "least_change_taken_as_resolved": "0.65 eV"}}, "failed": {"barrier for electrons": "an error in a change of 0.34 eV, against a bar of 0.17 and 0.33 for predicting no change"}}, "limits": "The atoms are at rest and the interfaces abrupt. Each layer is taken as coherent and uniform, whether or not it could be grown so. This method's gaps are mostly too small, by up to about 0.3 eV in cubic III–V compounds, 0.5 in cubic II–VI ones and 0.9 in ZnO, so it can close a narrow gap that is really open. Real interfaces between families mix and dope each other, which is left out.", "definition": "A barrier is the step in energy that a carrier meets in passing from the first layer into the second, as the mean of the superlattice's two interfaces. For electrons it is the second layer's conduction edge less the first's, and for holes the first layer's valence edge less the second's.", "barriers_eV": {"HSE06": {"electrons": -0.207, "holes": 0.889}, "HSE06 with spin–orbit coupling": {"electrons": -0.207, "holes": 0.909}}, "alignment_as_calculated": "of type II, with electrons in the second layer and holes in the first, whose edges lie 1.18 eV apart, though its smaller barrier is near enough to zero for the method's error to change the type", "first_layer": {"material": "InP", "cell": "four atoms", "unstrained_a_by_Vegards_law_A": 5.885, "mean_strain_in_plane_percent": 0.0, "strain_along_growth_axis_percent": -0.0, "mean_tensile_stress_in_plane_GPa": -0.0, "mean_bond_lengths_A": {"In–P": 2.548}, "band_gap_eV": {"HSE06": 1.411, "HSE06 with spin–orbit coupling": 1.384}, "HSE06_valleys_above_conduction_edge_eV": {"Γ": [0.0], "L": [0.81, 0.81, 0.81, 0.81], "X": [0.97, 0.97, 0.97], "Δ": [1.04, 1.04, 1.04]}, "r2SCAN_splitting_of_top_two_valence_bands_eV": 0.0, "structure_before_relaxing": {"cell_A": [[4.161, 0.0, 0.0], [0.0, 5.885, 0.0], [0.0, 0.0, 4.161]], "symbols": ["In", "P", "In", "P"], "positions_A": [[0.0, 0.0, 1.04], [0.0, 1.471, 3.121], [2.081, 2.942, 3.121], [2.081, 4.414, 1.04]]}, "structure_after_relaxing": {"cell_A": [[4.161, 0.0, 0.0], [0.0, 5.885, 0.0], [0.0, 0.0, 4.161]], "symbols": ["In", "P", "In", "P"], "positions_A": [[0.0, 0.0, 1.04], [0.0, 1.471, 3.121], [2.081, 2.942, 3.121], [2.081, 4.414, 1.04]]}}, "second_layer": {"material": "CdS", "cell": "four atoms", "unstrained_a_by_Vegards_law_A": 5.863, "mean_strain_in_plane_percent": 0.38, "strain_along_growth_axis_percent": -0.43, "mean_tensile_stress_in_plane_GPa": 0.3, "mean_bond_lengths_A": {"Cd–S": 2.541}, "band_gap_eV": {"HSE06": 2.094, "HSE06 with spin–orbit coupling": 2.087}, "HSE06_valleys_above_conduction_edge_eV": {"Γ": [-0.0], "L": [1.93, 1.93, 1.98, 1.98], "X": [2.35, 2.35, 2.36], "Δ": [2.46, 2.46, 2.47]}, "r2SCAN_splitting_of_top_two_valence_bands_eV": 0.024, "structure_before_relaxing": {"cell_A": [[4.161, 0.0, 0.0], [0.0, 5.885, 0.0], [0.0, 0.0, 4.136]], "symbols": ["Cd", "S", "Cd", "S"], "positions_A": [[0.0, 0.0, 1.034], [0.0, 1.471, 3.102], [2.081, 2.942, 3.102], [2.081, 4.414, 1.034]]}, "structure_after_relaxing": {"cell_A": [[4.161, 0.0, 0.0], [0.0, 5.885, 0.0], [0.0, 0.0, 4.128]], "symbols": ["Cd", "S", "Cd", "S"], "positions_A": [[0.0, -0.005, 1.032], [-0.0, 1.477, 3.096], [2.081, 2.937, 3.096], [2.081, 4.419, 1.032]]}}, "superlattice_before_relaxing": {"cell_A": [[4.161, 0.0, 0.0], [0.0, 5.885, 0.0], [0.0, 0.0, 33.157]], "symbols": ["In", "P", "In", "P", "In", "P", "In", "P", "In", "P", "In", "P", "In", "P", "In", "P", "Cd", "S", "Cd", "S", "Cd", "S", "Cd", "S", "Cd", "S", "Cd", "S", "Cd", "S", "Cd", "S"], "positions_A": [[0.0, 0.0, 1.04], [0.0, 1.471, 3.121], [2.081, 2.942, 3.121], [2.081, 4.414, 1.04], [0.0, 0.0, 5.202], [0.0, 1.471, 7.282], [2.081, 2.942, 7.282], [2.081, 4.414, 5.202], [0.0, 0.0, 9.363], [0.0, 1.471, 11.444], [2.081, 2.942, 11.444], [2.081, 4.414, 9.363], [0.0, 0.0, 13.524], [0.0, 1.471, 15.605], [2.081, 2.942, 15.605], [2.081, 4.414, 13.524], [0.0, 5.88, 17.677], [0.0, 1.477, 19.741], [2.081, 2.937, 19.741], [2.081, 4.419, 17.677], [0.0, 5.88, 21.805], [0.0, 1.477, 23.869], [2.081, 2.937, 23.869], [2.081, 4.419, 21.805], [0.0, 5.88, 25.933], [0.0, 1.477, 27.997], [2.081, 2.937, 27.997], [2.081, 4.419, 25.933], [0.0, 5.88, 30.061], [0.0, 1.477, 32.125], [2.081, 2.937, 32.125], [2.081, 4.419, 30.061]]}, "superlattice_after_relaxing": {"cell_A": [[4.161, 0.0, 0.0], [0.0, 5.885, 0.0], [0.0, 0.0, 33.157]], "symbols": ["In", "P", "In", "P", "In", "P", "In", "P", "In", "P", "In", "P", "In", "P", "In", "P", "Cd", "S", "Cd", "S", "Cd", "S", "Cd", "S", "Cd", "S", "Cd", "S", "Cd", "S", "Cd", "S"], "positions_A": [[-0.0, 0.015, 1.117], [-0.0, 1.577, 3.12], [2.081, 3.049, 3.128], [2.08, 4.474, 1.033], [-0.0, 0.098, 5.2], [-0.0, 1.57, 7.279], [2.081, 3.039, 7.289], [2.081, 4.512, 5.213], [0.0, 0.096, 9.356], [0.0, 1.57, 11.433], [2.081, 3.04, 11.445], [2.081, 4.512, 9.366], [0.0, 0.106, 13.517], [0.0, 1.532, 15.613], [2.081, 2.958, 15.528], [2.081, 4.519, 13.525], [0.0, 5.869, 17.605], [0.0, 1.372, 19.748], [2.081, 2.83, 19.731], [2.081, 4.343, 17.665], [0.0, 5.783, 21.812], [0.0, 1.383, 23.874], [2.081, 2.846, 23.861], [2.081, 4.321, 21.79], [-0.0, 5.789, 25.94], [-0.0, 1.378, 28.012], [2.081, 2.84, 27.989], [2.081, 4.326, 25.928], [-0.0, 5.772, 30.07], [-0.0, 1.4, 32.137], [2.081, 2.926, 32.198], [2.081, 4.314, 30.054]]}, "run_times": ["r²SCAN+rVV10 relaxation of a strained layer in VASP, 2 runs (4 atoms): 53 to 118 s each on 16 vCPUs (AMD EPYC, Intel Xeon).", "r²SCAN and HSE06 levels of a strained layer in VASP, 2 runs (4 atoms): 90 to 110 s each on 16 vCPUs (AMD EPYC, Intel Xeon).", "r²SCAN levels of a strained layer, without and with spin–orbit coupling, in VASP, 2 runs (4 atoms): 52 to 64 s each on 16 vCPUs (AMD EPYC, Intel Xeon).", "r²SCAN relaxation of the superlattice in VASP (32 atoms): 908 s on 16 vCPUs (Intel Xeon)."]}